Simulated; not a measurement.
{"formula": "K3Pb2CeSe6", "space_group": "C2/m", "property": "optical response and colour of a metal", "method": {"name": "r²SCAN+rVV10", "program": "dft", "known_error": "In our tests on 21 metals, its reflectance near 633 nm missed the measured one by 4 percentage points in the median, but by 19 to 28 in copper, TiN and AuAl₂, and in an earlier test by 38 in VN."}, "notes": ["The spectrum is that of independent particles, without local fields or spin–orbit coupling. The free electrons' damping isn't calculated, but taken as 0.1 eV. The transitions between bands are smeared by 0.1 eV, and their lifetimes, which would smooth peaks and dips, are left out.", "A reflectance is a flat surface's at normal incidence, and the colour is that of its mirror reflection in daylight. They and ε are means over polarisations. The film is free-standing and has that mean ε, and the sunlight is AM1.5G. The sphere is far smaller than the wavelength, and a value for a range is a mean over photon energy. The dip is the lowest clear local minimum from 390 to 750 nm, and its place is only rough.", "Correlation, which makes the electrons of a narrow f band heavier, is left out, so the real plasma energies are probably lower. r²SCAN+rVV10 misplaces the f levels of Ce, so the transitions from or to them are unreliable.", "The lowest plasmon is taken as the first energy at which ε₁ rises through zero with an ε₂ under 2, or under 5 if that zero is sharp. The strongest peak of energy loss can lie far higher.", "The remaining notes are on the crystal's structure and ground state.", "r²SCAN leaves the 4f electron of trivalent Ce at the Fermi level, which can make an insulator a metal. A partly filled 4f shell has several states in r²SCAN, and a calculation can end in one that is up to 0.1 eV per atom above the lowest."], "values": {"unscreened_plasma_energy_of_free_electrons_eV": 1.59, "least_unscreened_plasma_energy_over_polarisations_eV": 0.16, "polarisation_of_plasmon_and_onset": "in the direction in which the crystal conducts best", "lowest_plasmon_eV": 0.64, "interband_onset_eV": null, "width_of_clear_window_above_plasmon_eV": 0.0, "reflectance_percent": {"450 nm": 22, "550 nm": 16, "633 nm": 24, "650 nm": 25}, "permittivity_at_633_nm": {"ε1": 4.8, "ε2": 4.7}, "dip_in_reflectance": {"wavelength_nm": 570, "reflectance_percent": 15}, "interband_ε2": {"0.5 eV": 0.61, "0.75 eV": 2.5, "1 eV": 2.3, "1.25 eV": 3.3, "1.5 eV": 3.1, "2 eV": 4.2, "3 eV": 3.2, "5 eV": 9.1}, "colour_CIELAB": {"L*": 49, "a*": 9, "b*": -9, "C*": 12}, "sunlight_absorbed_by_an_opaque_piece_percent": 77, "daylight_through_a_10_nm_film_percent": 77, "width_of_hyperbolic_range_eV": 0.29, "absorption_of_a_small_sphere_in_water_um2_per_um3": {"400 to 700 nm": 6.5, "700 to 1350 nm": 4.7}, "mean_interband_ε2_from_800_to_2500_nm": 2.5}, "structure": {"cell": {"a": 7.464, "b": 12.894, "c": 7.964, "beta": 108.1}, "sites": [["K", "2a", 0, 0, 0], ["K", "4g", 0, 0.327, 0], ["Pb", "4h", 0, 0.1656, 0.5], ["Ce", "2d", 0, 0.5, 0.5], ["Se", "4i", 0.2548, 0, 0.7156], ["Se", "8j", 0.2299, 0.3408, 0.7132]], "relaxed_in": "r²SCAN+rVV10", "starting_structure": "a calculated one from the Alexandria database"}, "ground_state": {"method": "r²SCAN+rVV10", "program": "dft", "energy_above_hull_meV_per_atom": 29, "magnetic_order": "none"}, "notes_on_the_results": {"notes": ["The free electrons' plasma energy is 1.59 eV (1.9 along b, 1.9 along a and 0.2 perpendicular to the ab plane). The plasmon is given for light polarised in the direction in which the crystal conducts best. With the transitions between bands, the lowest plasmon lies at 0.64 eV, where that polarisation's ε₁ rises through zero and ε₂, with the free electrons' part, is 2.7. With such a loss a zero counts only if its width is under a fifth of its energy, and this one's width is 0.11 eV, which depends on the assumed damping.", "Up to 8 eV, the mean ε₂ of the transitions between bands has local peaks of 4.7 at 1.9 eV, 12 at 4.4 eV and 5.9 at 6.7 eV. For light polarised in the direction in which the crystal conducts best, the ε₂ of the transitions between bands is already over 1 at 0.3 eV, the lowest energy that is looked at, so no onset is given. It is over 1 at the plasmon, so no clear window, in which it would stay under 1, opens there.", "At 633 nm, depending on the polarisation, the reflectance runs from 23 to 25%, a contrast of 2 points.", "Between 0.5 and 5 eV, a small sphere of it in water absorbs with its most prominent peak at 0.58 eV, where its cross-section for each volume is 16 μm² per μm³ and ε is −3.3 + 2.6i for the polarisation that absorbs most. By 5 eV that cross-section has risen further, to 42. The sphere's plasmon needs ε₁ near −3.5 and a small ε₂.", "From 0.3 eV, the lowest energy that is looked at, to 0.59 eV the crystal is hyperbolic: ε₁ is negative for one polarisation and positive for another, and in both larger in size than ε₂. The loss matters least at 0.44 eV, where ε is −15 + 5.9i along a and 7.1 + 0.06i perpendicular to the ab plane. Its upper end is set by the negative ε₁, and just beyond it ε is −2.0 + 2.5i along a.", "The remaining notes are on the crystal's structure and ground state.", "The ground state's Fermi level lies about 0.2 eV below a gap of about 0.7 eV, with 1 hole between them for every 12 atoms."]}, "run_times": {"this_property": ["r²SCAN+rVV10 single point with independent-particle optics (12 atoms, 180 k-points, 192 bands, k·p interpolation between the k-points): 97 s on 16 vCPUs (Intel Xeon)."]}}